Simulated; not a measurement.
{"series": "Crystals of M(C9H14N2)(CO)5 (C9H14N2 is C=CCN1[C-]=[N+](CC=C)CC1)", "what_changes": "the metal M, or the crystal's form", "about": "These values are gathered from the members' own records, and the series may have further members that aren't given here. A pair of members is compared in the methods that have both. The methods disagree on it if two put it in opposite orders, each by more than any stated margin, and it's otherwise too close to tell if one is within that margin. Signs are counted likewise. A percentage is null where the mean size is within the margin. Agreement between methods doesn't show that they're right.", "quantities": [{"quantity": "the static energy of sublimation, in kJ/mol", "methods_and_checks": ["Plane-wave PAW DFT in VASP 6.6.1, at 520 eV, without spin–orbit coupling. rev-vdW-DF2 relaxed the crystal, with its cell and in its starting symmetry unless a mode at Γ proved clearly unstable, and the free molecule. r²SCAN-D4, r²SCAN+rVV10 and, in all but the dearest crystals, PBE0-D4 are single points on those structures. The compound is taken to stay this crystal and to evaporate whole: melting, other crystal forms, the loss of a ligand and decomposition weren't calculated, so a value doesn't show that it can be sublimed. In a check against measurements, rev-vdW-DF2 met our marks for enthalpies and temperatures, but missed our mark for changes between like compounds. They're mostly halides, carbonyls, cyclopentadienyls and β-diketonates, with no amide or alkoxide. Some vibrations, single points and gases' shapes were redone after its first scores. On 69 measured crystals the enthalpy's mean error was 13% in rev-vdW-DF2, 13% in r²SCAN-D4, 19% in r²SCAN+rVV10 and 11% in PBE0-D4, with biases of +8%, +3%, +17% and +3%. Part of that is the measurements', as two of one compound differ by 13% on average, in the 39 that have several. In rev-vdW-DF2 the change between 92 like pairs was off by 14 kJ/mol (81% of its mean size), with the right sign in 40 of the 53 changes of 10 kJ/mol or more. On 29, the kelvins at which a measured pressure is reached were off by 8%, 12%, 8% and 12%, in that order of methods, and the pressures by a mean 1.0, 1.6, 1.0 and 1.7 powers of ten. For the 16 metal-organics, hypothetical packings included, log10 of the calculated pressure over the measured one averaged +1.2, +1.9, +0.1 and +2.4, and 9 M(acac)3's entropies of sublimation were 12 to 20% too high, which r²SCAN+rVV10's high enthalpies offset. Hypothetical packings were off by 24% in 25 enthalpies and 15% in 6 temperatures, in rev-vdW-DF2. The worst temperature, ZrBr4's, was off by -44%."], "members": [{"member": "Mo(C9H14N2)(CO)5 in P2_1/c, hypothetical, packed as its analogue in COD 7100555", "rev-vdW-DF2": 128.6, "r²SCAN-D4": 120.9, "r²SCAN+rVV10": 138.1, "PBE0-D4": 115.9}, {"member": "W(C9H14N2)(CO)5 in P2_1/c, COD 7100555", "rev-vdW-DF2": 131.0, "r²SCAN-D4": 124.5, "r²SCAN+rVV10": 140.8, "PBE0-D4": 121.7}], "agreement": {"margin": 2.0, "all methods": {"on_each_member's_sign": {"agree": 2, "disagree": 0}, "on_each_pair's_order": {"agree": 1, "disagree": 0}}, "r²SCAN-D4 against rev-vdW-DF2": {"on_each_member's_sign": {"agree": 2, "disagree": 0}, "on_each_pair's_order": {"agree": 1, "disagree": 0}, "mean_difference": -7.1, "mean_absolute_difference_as_percent_of_the_mean_size": 5.5, "mean_absolute_difference_in_changes_between_members_as_percent_of_their_mean_size": 50.0}, "r²SCAN+rVV10 against rev-vdW-DF2": {"on_each_member's_sign": {"agree": 2, "disagree": 0}, "on_each_pair's_order": {"agree": 1, "disagree": 0}, "mean_difference": 9.65, "mean_absolute_difference_as_percent_of_the_mean_size": 7.4, "mean_absolute_difference_in_changes_between_members_as_percent_of_their_mean_size": 12.5}, "PBE0-D4 against rev-vdW-DF2": {"on_each_member's_sign": {"agree": 2, "disagree": 0}, "on_each_pair's_order": {"agree": 1, "disagree": 0}, "mean_difference": -11.0, "mean_absolute_difference_as_percent_of_the_mean_size": 8.5, "mean_absolute_difference_in_changes_between_members_as_percent_of_their_mean_size": 141.7}}}, {"quantity": "the temperature at which the crystal's vapour pressure is 133 Pa, in K", "methods_and_checks": ["Plane-wave PAW DFT in VASP 6.6.1, at 520 eV, without spin–orbit coupling. rev-vdW-DF2 relaxed the crystal, with its cell and in its starting symmetry unless a mode at Γ proved clearly unstable, and the free molecule. r²SCAN-D4, r²SCAN+rVV10 and, in all but the dearest crystals, PBE0-D4 are single points on those structures. The compound is taken to stay this crystal and to evaporate whole: melting, other crystal forms, the loss of a ligand and decomposition weren't calculated, so a value doesn't show that it can be sublimed. Every method shares rev-vdW-DF2's harmonic vibrations. The crystal has no thermal expansion or disorder, which overstates the entropy of sublimation and the pressure. The gas is ideal, with one conformer and any mirror image. Above its melting point the real pressure is the liquid's, which is lower. In a check against measurements, rev-vdW-DF2 met our marks for enthalpies and temperatures, but missed our mark for changes between like compounds. They're mostly halides, carbonyls, cyclopentadienyls and β-diketonates, with no amide or alkoxide. Some vibrations, single points and gases' shapes were redone after its first scores. On 69 measured crystals the enthalpy's mean error was 13% in rev-vdW-DF2, 13% in r²SCAN-D4, 19% in r²SCAN+rVV10 and 11% in PBE0-D4, with biases of +8%, +3%, +17% and +3%. Part of that is the measurements', as two of one compound differ by 13% on average, in the 39 that have several. In rev-vdW-DF2 the change between 92 like pairs was off by 14 kJ/mol (81% of its mean size), with the right sign in 40 of the 53 changes of 10 kJ/mol or more. On 29, the kelvins at which a measured pressure is reached were off by 8%, 12%, 8% and 12%, in that order of methods, and the pressures by a mean 1.0, 1.6, 1.0 and 1.7 powers of ten. For the 16 metal-organics, hypothetical packings included, log10 of the calculated pressure over the measured one averaged +1.2, +1.9, +0.1 and +2.4, and 9 M(acac)3's entropies of sublimation were 12 to 20% too high, which r²SCAN+rVV10's high enthalpies offset. Hypothetical packings were off by 24% in 25 enthalpies and 15% in 6 temperatures, in rev-vdW-DF2. The worst temperature, ZrBr4's, was off by -44%."], "members": [{"member": "Mo(C9H14N2)(CO)5 in P2_1/c, hypothetical, packed as its analogue in COD 7100555", "rev-vdW-DF2": 384.0, "r²SCAN-D4": 360.0, "r²SCAN+rVV10": 414.0, "PBE0-D4": 344.0}, {"member": "W(C9H14N2)(CO)5 in P2_1/c, COD 7100555", "rev-vdW-DF2": 393.0, "r²SCAN-D4": 373.0, "r²SCAN+rVV10": 425.0, "PBE0-D4": 364.0}], "agreement": {"margin": 5.0, "all methods": {"on_each_member's_sign": {"agree": 2, "disagree": 0}, "on_each_pair's_order": {"agree": 1, "disagree": 0}}, "r²SCAN-D4 against rev-vdW-DF2": {"on_each_member's_sign": {"agree": 2, "disagree": 0}, "on_each_pair's_order": {"agree": 1, "disagree": 0}, "mean_difference": -22.0, "mean_absolute_difference_as_percent_of_the_mean_size": 5.7, "mean_absolute_difference_in_changes_between_members_as_percent_of_their_mean_size": 44.4}, "r²SCAN+rVV10 against rev-vdW-DF2": {"on_each_member's_sign": {"agree": 2, "disagree": 0}, "on_each_pair's_order": {"agree": 1, "disagree": 0}, "mean_difference": 31.0, "mean_absolute_difference_as_percent_of_the_mean_size": 8.0, "mean_absolute_difference_in_changes_between_members_as_percent_of_their_mean_size": 22.2}, "PBE0-D4 against rev-vdW-DF2": {"on_each_member's_sign": {"agree": 2, "disagree": 0}, "on_each_pair's_order": {"agree": 1, "disagree": 0}, "mean_difference": -34.5, "mean_absolute_difference_as_percent_of_the_mean_size": 8.9, "mean_absolute_difference_in_changes_between_members_as_percent_of_their_mean_size": 122.2}}}]}